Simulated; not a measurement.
{"reaction": "W(OEt)6 + H2O → W(OH)(OEt)5 + EtOH", "what": "Exchange of OEt in hexaethoxotungsten with H2O, in the gas", "ligands": {"OEt": "ethoxo", "OH": "hydroxo"}, "about": "Each species is calculated as one uncharged molecule in vacuum, in its lowest form found, whatever its form in a real solid, liquid or vapour. Molecules are chosen to fill series, and some have never been made.", "series": ["Exchange of X in WX6 with H2O, in the gas"], "method": {"program": "The DFT code, in Gaussian basis sets, with all electrons and scalar relativity (X2C).", "structures": "Shapes, conformers and spins were searched with the learned potential OrbMol-v2. The lowest few of each spin were then relaxed in PBE0-D3(BJ), which also gave the harmonic vibrations. That used x2c-TZVPPall on C and H, and the energies' basis on other atoms.", "energies": "Single points on those structures, each with a search for lower electronic states, in x2c-TZVPPall (quadruple zeta from K on) with added diffuse functions, and with no counterpoise correction. Open shells are unrestricted, and so is a singlet where that lowers it. Each species has the spin that is lowest in ωB97M-V, which is the main method. ωB97M(2) is a double hybrid.", "thermal_terms": "An ideal gas at 1 bar, of rigid rotors with PBE0-D3(BJ)'s unscaled harmonic vibrations. The entropy of modes under about 100 cm⁻¹ is damped by Grimme's formula. Only one conformer counts, so entropies and free energies of floppy molecules are rough. All the methods share these terms, and the spin–orbit shift.", "charges_and_bond_orders": "Intrinsic charges and spin populations come from the DFT code's own form of intrinsic atomic orbitals, and bond orders are Wiberg–Mayer indices in similar orbitals.", "spin_orbit_coupling": "Its shift is that of self-consistent two-component PBE0, in a triple-zeta basis with spin–orbit core potentials on heavy atoms. A light degenerate radical has its first-order lowering instead, and a free F, Cl or Br atom has its hydride's shift plus that lowering (an atom's from the DFT code's built-in PBE atom)."}, "check_against_measurements": "This reaction counts as unchecked, as the check had too few cases like it. On 30 measured exchange enthalpies (nearly all the mean, per ligand, of replacing all of a centre's halides, methyls or hydrides with HF or water), ωB97M-V is off by a mean of 5 kJ/mol (11%), and passes the marks that were set beforehand.", "check_of_the_search": "Of 139 random reactions that were searched again, with 2.5 times the effort and other random starts, 0 of 263 species and 2 of 32 saddles came out over 4 kJ/mol lower. The largest fall in a barrier was 41 kJ/mol (13%). The reaction enthalpies moved by a mean of 0.1 kJ/mol (0.04%). That leaves out 1 whose repeat hadn't ended.", "products_less_reactants": {"enthalpy_at_298_K_kJ_per_mol": {"ωB97M-V": 17.5, "PBE0-D3(BJ)": 14.5, "r²SCAN-D4": 15.0, "ωB97M(2)": 19.3}, "agreement": "The 4 values agree on its sign. They span 5 kJ/mol, or 27% of ωB97M-V's.", "its_parts_kJ_per_mol": {"ωB97M-V electronic energy": 16.3, "spin–orbit shift": 0.1, "PBE0-D3(BJ) zero-point energy": 4.5, "heating to 298 K": -3.3}, "PBE0-D3(BJ)_entropy_at_298_K_J_per_mol_K": 36, "ωB97M-V_Gibbs_energy_at_1_bar_kJ_per_mol": {"298 K": 7, "500 K": -2, "700 K": -10}, "D3(BJ)_dispersion's_part_of_PBE0's_value_kJ_per_mol": 16.7}, "barrier": {"path": "One step, in the reactant's spin, in which one molecule of the co-reactant binds to the centre, and passes a hydrogen to the leaving ligand's donor atom. No other mechanism was searched, and one may be faster. Any complex of the two reactants isn't calculated here. Where a Lewis acid meets a base such as NH3 or H2O, the barrier from their complex can be higher by 100 kJ/mol or more.", "search": "It's the lowest found in 48 tries with the learned potential OrbMol-v2, refined in PBE0-D3(BJ). Only the potential's own saddle, which lies close by, was followed downhill to both sides.", "check_against_measurements": "This kind of step is unchecked, as the check had no such case. A check on 9 measured activation energies (of β-hydride elimination from alkyls of B, Al and Ga, and of the decay of SiH4, Si2H6 and GeH4) missed its marks, as only 5 gave a saddle in PBE0. With ωB97M-V added for such saddles, 9 of the same cases give one, and ωB97M-V is off by a mean of 10 kJ/mol (6.3%), and most on Si2H6, whose saddle lies under its products. Its changes between like molecules are 83% off, and too few are clear for a verdict.", "from_the_separate_reactants_to_the_saddle_without_tunnelling": {"enthalpy_at_298_K_kJ_per_mol": {"ωB97M-V": 61.2, "PBE0-D3(BJ)": 63.1, "r²SCAN-D4": 52.6, "ωB97M(2)": 60.5}, "agreement": "The 4 values agree on its sign. They span 10 kJ/mol, or 17% of ωB97M-V's.", "its_parts_kJ_per_mol": {"ωB97M-V electronic energy": 65.1, "spin–orbit shift": -0.2, "PBE0-D3(BJ) zero-point energy": 4.5, "heating to 298 K": -8.3}, "PBE0-D3(BJ)_entropy_at_298_K_J_per_mol_K": -186, "ωB97M-V_Gibbs_energy_at_1_bar_kJ_per_mol": {"298 K": 117, "500 K": 153, "700 K": 189}, "D3(BJ)_dispersion's_part_of_PBE0's_value_kJ_per_mol": -11.1}, "saddle_in_PBE0-D3(BJ)": {"imaginary_wavenumber_cm⁻¹": 657, "breaking": [{"bond": "O–H", "length_Å": 1.161, "order": 0.44}, {"bond": "W–O", "length_Å": 2.194, "order": 0.42}], "forming": [{"bond": "O–H", "length_Å": 1.209, "order": 0.39}, {"bond": "W–O", "length_Å": 2.238, "order": 0.37}], "moving_hydrogen's_intrinsic_charge_e": 0.38, "centre's_intrinsic_charge_e": 2.02, "atoms_Å": "W 0.000 0.000 0.000; C -0.386 -3.979 0.450; C -1.175 -2.819 -0.118; O -0.861 -1.622 0.529; H 0.686 -3.836 0.305; H -0.676 -4.911 -0.041; H -0.570 -4.080 1.520; H -2.248 -2.998 0.016; H -1.004 -2.716 -1.198; C -1.087 3.641 -0.795; C -1.459 2.604 0.243; O -1.357 1.313 -0.306; H -0.062 3.489 -1.133; H -1.751 3.579 -1.659; H -1.168 4.644 -0.369; H -2.495 2.753 0.568; H -0.817 2.698 1.123; C 2.262 -0.579 3.482; C 1.574 -1.415 2.427; O 1.676 -0.800 1.168; H 3.319 -0.448 3.244; H 2.186 -1.056 4.463; H 1.797 0.406 3.536; H 2.037 -2.408 2.368; H 0.522 -1.564 2.686; C -1.463 1.064 3.843; C -1.588 0.411 2.486; O -0.367 0.496 1.804; H -0.683 0.581 4.433; H -1.210 2.121 3.743; H -2.406 0.985 4.387; H -2.387 0.882 1.903; H -1.852 -0.649 2.586; C -1.438 0.756 -3.635; C -1.776 -0.175 -2.492; O -0.622 -0.465 -1.752; H -0.672 0.317 -4.276; H -2.325 0.953 -4.241; H -1.062 1.703 -3.249; H -2.540 0.275 -1.853; H -2.171 -1.122 -2.877; C 2.903 1.513 -2.143; C 2.656 1.439 -0.654; O 1.289 1.281 -0.389; H 2.577 0.590 -2.620; H 3.969 1.653 -2.337; H 2.360 2.349 -2.586; H 2.975 2.362 -0.158; H 3.204 0.610 -0.202; O 1.541 -1.290 -0.986; H 1.839 -1.399 0.130; H 1.106 -2.022 -1.423"}}, "rates": {"method": "Transition-state theory for this one path, with no tunnelling or recrossing, for a free precursor molecule in 100 Pa of the co-reactant. It's capped where the step or its reverse would outrun the collisions of hard spheres 5 Å across. Where the two bind by over about 90 kJ/mol, most of the precursor can be held as their complex, and reacts more slowly than this. It's the forward rate alone, in the high-pressure limit, so a small molecule at a reactor's pressure can be far slower, and a surface far faster. The rates aren't checked against measurements, and an error of 10 kJ/mol changes one 8-fold at 300 °C. The methods share their entropies, whose error can be tenfold too, and isn't in the spread.", "200 °C": {"log10_of_the_rate_per_s": {"ωB97M-V": -6.4, "PBE0-D3(BJ)": -6.6, "r²SCAN-D4": -5.4, "ωB97M(2)": -6.3}, "spread_across_methods_in_powers_of_ten": 1.2, "in_ωB97M-V": {"set_by": "the saddle", "ΔH_kJ_per_mol": 61, "log10_of_the_prefactor_of_exp(−ΔH/RT)_per_s": 0.3}}, "300 °C": {"log10_of_the_rate_per_s": {"ωB97M-V": -5.1, "PBE0-D3(BJ)": -5.2, "r²SCAN-D4": -4.3, "ωB97M(2)": -5.0}, "spread_across_methods_in_powers_of_ten": 1.0, "in_ωB97M-V": {"set_by": "the saddle", "ΔH_kJ_per_mol": 61, "log10_of_the_prefactor_of_exp(−ΔH/RT)_per_s": 0.5}}, "400 °C": {"log10_of_the_rate_per_s": {"ωB97M-V": -4.1, "PBE0-D3(BJ)": -4.3, "r²SCAN-D4": -3.5, "ωB97M(2)": -4.1}, "spread_across_methods_in_powers_of_ten": 0.8, "in_ωB97M-V": {"set_by": "the saddle", "ΔH_kJ_per_mol": 61, "log10_of_the_prefactor_of_exp(−ΔH/RT)_per_s": 0.7}}}, "species": [{"species": "W(OEt)6", "name": "hexaethoxotungsten", "formula": "C12H30O6W", "spin": "singlet", "starts_relaxed": {"by the learned potential": 88, "by DFT, until clearly higher": 2}, "in_PBE0-D3(BJ)": {"bonds_to_the_centre": [{"ligand": "OEt", "count": 1, "distances_Å": {"W–O": 1.907}, "bond_order": 0.83, "relaxed_force_constant_N_per_m": 306, "ligand's_intrinsic_charge_e": -0.35}, {"ligand": "OEt", "count": 2, "distances_Å": {"W–O": 1.924}, "bond_order": 0.79, "relaxed_force_constant_N_per_m": 279, "ligand's_intrinsic_charge_e": -0.39}, {"ligand": "OEt", "count": 3, "distances_Å": {"W–O": 1.873}, "bond_order": 0.91, "relaxed_force_constant_N_per_m": 378, "ligand's_intrinsic_charge_e": -0.29}], "angles_degrees": {"O–W–O": [82, 84, 85, 87, 88, 93, 94, 95, 97, 170, 171]}, "centre's_charge_e": {"intrinsic": 2.01, "Bader": 3.23}, "dipole_moment_D": 1.43, "highest_filled_level_eV": -7.31, "orbital_gap_eV": 5.92, "zero_point_energy_kJ_per_mol": 1112.5, "entropy_at_298_K_J_per_mol_K": 744, "strongest_harmonic_infrared_bands_[cm⁻¹,km/mol]": [[573, 397], [1100, 260], [1143, 771], [1159, 381], [1174, 414]], "atoms_Å": "W 0.000 0.000 0.000; C -2.656 -2.718 -0.005; C -2.132 -1.867 1.130; O -0.807 -1.478 0.895; H -2.674 -2.142 -0.931; H -3.671 -3.055 0.214; H -2.024 -3.595 -0.154; H -2.160 -2.426 2.072; H -2.762 -0.979 1.248; C -2.544 2.741 -1.158; C -2.499 1.748 -0.016; O -1.786 0.602 -0.386; H -1.536 3.057 -1.430; H -3.013 2.296 -2.038; H -3.118 3.625 -0.870; H -3.517 1.452 0.264; H -2.031 2.211 0.861; C 2.674 -1.182 2.571; C 2.098 -1.819 1.324; O 1.607 -0.852 0.445; H 3.487 -0.501 2.317; H 3.064 -1.952 3.240; H 1.907 -0.619 3.104; H 2.867 -2.395 0.799; H 1.277 -2.499 1.580; C -0.350 1.702 3.912; C -0.786 0.715 2.854; O -0.131 0.990 1.651; H 0.729 1.641 4.070; H -0.590 2.722 3.609; H -0.850 1.496 4.861; H -1.873 0.775 2.711; H -0.569 -0.313 3.170; C -0.298 0.493 -3.784; C -0.840 -0.595 -2.883; O -0.063 -0.723 -1.728; H 0.731 0.278 -4.075; H -0.907 0.567 -4.687; H -0.316 1.454 -3.271; H -1.868 -0.361 -2.582; H -0.841 -1.561 -3.397; C 2.616 2.652 0.608; C 1.269 2.797 -0.063; O 0.836 1.577 -0.591; H 2.544 1.962 1.449; H 2.955 3.622 0.980; H 3.359 2.269 -0.093; H 1.321 3.519 -0.885; H 0.526 3.150 0.660"}}, {"species": "H2O", "name": "water", "formula": "H2O", "smiles": "O", "spin": "singlet"}, {"species": "W(OH)(OEt)5", "name": "pentaethoxo(hydroxo)tungsten", "formula": "C10H26O6W", "spin": "singlet", "starts_relaxed": {"by the learned potential": 56, "by DFT, until clearly higher": 2}, "in_PBE0-D3(BJ)": {"bonds_to_the_centre": [{"ligand": "OH", "count": 1, "distances_Å": {"W–O": 1.954}, "bond_order": 0.76, "relaxed_force_constant_N_per_m": 283, "ligand's_intrinsic_charge_e": -0.43}, {"ligand": "OEt", "count": 2, "distances_Å": {"W–O": 1.921}, "bond_order": 0.8, "relaxed_force_constant_N_per_m": 293, "ligand's_intrinsic_charge_e": -0.38}, {"ligand": "OEt", "count": 3, "distances_Å": {"W–O": 1.871}, "bond_order": 0.92, "relaxed_force_constant_N_per_m": 382, "ligand's_intrinsic_charge_e": -0.28}], "angles_degrees": {"O–W–O": [82, 84, 85, 87, 88, 94, 96, 97, 167, 170, 171]}, "centre's_charge_e": {"intrinsic": 2.02, "Bader": 3.22}, "dipole_moment_D": 1.51, "highest_filled_level_eV": -7.5, "orbital_gap_eV": 6.09, "zero_point_energy_kJ_per_mol": 963.3, "entropy_at_298_K_J_per_mol_K": 698, "strongest_harmonic_infrared_bands_[cm⁻¹,km/mol]": [[574, 396], [1102, 209], [1147, 636], [1158, 509], [1175, 472]], "atoms_Å": "W 0.000 0.000 0.000; O -0.480 1.460 1.208; H -0.031 1.471 2.053; C 2.965 -0.970 2.926; C 2.290 0.006 1.989; O 1.164 -0.580 1.413; H 3.850 -0.516 3.377; H 3.273 -1.865 2.384; H 2.285 -1.271 3.725; H 2.981 0.329 1.201; H 2.002 0.913 2.544; C 1.299 3.314 -1.567; C 1.786 2.457 -0.419; O 1.429 1.119 -0.611; H 0.210 3.286 -1.629; H 1.610 4.351 -1.423; H 1.706 2.959 -2.514; H 1.357 2.820 0.522; H 2.878 2.516 -0.340; C 2.808 -2.133 -1.588; C 1.706 -1.296 -2.198; O 0.627 -1.172 -1.317; H 3.634 -2.239 -2.294; H 2.442 -3.128 -1.330; H 3.186 -1.660 -0.680; H 1.335 -1.755 -3.120; H 2.075 -0.292 -2.435; C -3.650 1.115 -0.574; C -2.335 1.751 -0.964; O -1.320 0.790 -1.053; H -3.942 0.353 -1.297; H -4.433 1.874 -0.532; H -3.567 0.647 0.408; H -2.415 2.242 -1.939; H -2.036 2.498 -0.221; C -2.427 -1.416 2.770; C -1.354 -2.019 1.890; O -1.175 -1.259 0.732; H -3.385 -1.386 2.248; H -2.548 -2.010 3.678; H -2.161 -0.397 3.054; H -0.397 -2.068 2.421; H -1.629 -3.035 1.589"}}, {"species": "EtOH", "name": "ethanol", "formula": "C2H6O", "smiles": "CCO", "spin": "singlet"}], "run_times": ["search over shapes, conformers and spins, with the learned potential OrbMol-v2, 4 runs (3 to 49 atoms): 13 to 2,010 s each on 4 vCPUs (AMD EPYC).", "PBE0-D3(BJ) relaxations and vibrations, in the DFT code (49 atoms): 1,234 s on 32 vCPUs (AMD EPYC).", "single points in four functionals, with PBE0's charges and bond orders, in the DFT code, 2 runs (49 to 52 atoms): 357 to 448 s each on 32 vCPUs (AMD EPYC).", "PBE0-D3(BJ) relaxations and vibrations, in the DFT code, 2 runs (3 to 9 atoms): 7 to 13 s each on 4 vCPUs (AMD EPYC).", "single points in four functionals, with PBE0's charges and bond orders, in the DFT code, 2 runs (3 to 9 atoms): 13 to 28 s each on 4 vCPUs (AMD EPYC).", "PBE0-D3(BJ) relaxations and vibrations, in the DFT code (43 atoms): 4,018 s on 16 vCPUs (Intel Xeon).", "single points in four functionals, with PBE0's charges and bond orders, in the DFT code (43 atoms): 412 s on 16 vCPUs (AMD EPYC).", "PBE0 single points without and with spin–orbit coupling, in the DFT code, 3 runs (43 to 52 atoms): 48 to 87 s each on 16 vCPUs (AMD EPYC).", "PBE0 single points without and with spin–orbit coupling, in the DFT code, 2 runs (3 to 9 atoms): 3 to 4 s each on 4 vCPUs (AMD EPYC).", "search for the saddle point, with the learned potential OrbMol-v2 (52 atoms): 2,664 s on 4 vCPUs (AMD EPYC).", "PBE0-D3(BJ) saddle search and vibrations, in the DFT code (52 atoms): 897 s on 32 vCPUs (Intel Xeon)."]}